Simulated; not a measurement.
{"molecule": "Te(SMe)2", "what": "The cross section and rate for the ionisation of bis(methanethiolato)tellurium by electrons, with its polarisability, in the gas", "formula": "C2H6S2Te", "ligands": {"SMe": "methanethiolato"}, "about": "Each species is calculated as one molecule in vacuum, in its lowest form found. Molecules are chosen to fill series, and some have never been made.", "series": ["The ions of M(SMe)2, in the gas", "The ions of Te(SMe)X, in the gas", "The ions of TeX2, in the gas", "The ions of TeH₂₋ₙ(SMe)ₙ, in the gas", "The ions of TeMe₂₋ₙ(SMe)ₙ, in the gas", "The ions of TeCl₂₋ₙ(SMe)ₙ, in the gas"], "method": {"structure": "The lowest form found of the neutral, a singlet, from starts that the learned potential OrbMol-v2 proposed. It was relaxed in ωB97X-D3(BJ), in PySCF.", "cross_section": "The binary-encounter-Bethe (BEB) model of Kim and Rudd (Phys. Rev. A 50, 3954), a formula with no fitted constant, on the binding and kinetic energies of Hartree–Fock orbitals from PySCF 2.15.1. Those are in def2-TZVP. The level with the largest share (93%) of the orbital that ωB97X-D3(BJ)'s ion lacks is moved to ωB97M-V's vertical ionisation energy, as is any that lies above that, and the others keep Hartree–Fock's energies, which are often too deep. The rates depend strongly on those levels, so they're rougher than the peak. It's the total over all the ions that a collision gives, but leaves out excitation followed by autoionisation. Orbitals of like energies are listed together. Atoms beyond Ne have that basis uncontracted, and SBKJC core potentials, after Huo and Kim (Chem. Phys. Lett. 319, 576). Ionisation from those cores is left out.", "on_G₀W₀'s_levels": "The same sum, on ωB97X-D3(BJ)'s orbitals in that basis, with their binding energies from PySCF's G₀W₀ (density-fitted, by analytic continuation), and with no level moved. Each estimates a band of the photoelectron spectrum, without spin–orbit coupling, though beyond about 20 eV a real band often breaks up into satellites. Levels that DFT puts deeper than 40 eV only keep DFT's energies, and are marked so. A level's make-up is Löwdin's, in the free atoms' orbitals.", "dipole_and_polarisability": "ωB97M-V without its VV10 term, in PySCF, with all electrons in x2c-TZVPPall and diffuse functions. The polarisability is the electronic part alone, from the dipole in small static fields."}, "checks_against_measurements": ["On 13 measured peak cross sections of main-group molecules (etchants, CO2 and halides of Si, Ga, Ge and Sn), BEB on Hartree–Fock's levels is off by a mean of 1.54 Å² (20.6%), and it misses the limits that were set beforehand (20% in values, 50% in their differences, and 85% of those with the right sign). Its mean signed error is -9.8%, and its largest is 3.71 Å². Its differences between related molecules are 38% off, and 10 of the 11 that are clearly not zero have the right sign. On those 13, BEB on G₀W₀'s levels is off by 22.7%, and misses the limits too. On 7 more (alcohols, oxides of nitrogen and C2H2), which are too few to judge, the two are off by 12.5% and 20.6%, or 16.1% and 19.5% with a rough value for SiMe4.", "The rates, and the cross sections away from the peak, aren't checked.", "On 240 measured photoelectron bands up to 20 eV, of 50 small closed-shell molecules with no metal (matched in order), G₀W₀ is off by a mean of 0.24 eV (1.6%) and at most 1.0 eV, which passes the limit of 3% that was set beforehand. On 58 measured first bands of closed shells, many with heavy atoms, G₀W₀ is off by a mean of 0.15 eV (1.3%) and at most 0.5 eV, which passes the limit of 3% that was set beforehand. Radicals' aren't checked.", "On 16 measured polarisabilities (of hydrides, halides, three metallocenes and OsO4), ωB97M-V is off by a mean of 0.31 Å³ (3.6%), which passes the limit of 6% that was set beforehand, as do its trends. It had no case like this one, so this counts as unchecked."], "vertical_ionisation_energy_eV": {"ωB97M-V": 8.26, "PBE0-D3(BJ)": 8.11, "r²SCAN-D4": 8.0, "B2GP-PLYP-D3(BJ)": 8.21, "CCSD(T)": 8.27}, "Hartree–Fock_orbitals_[binding_eV,kinetic_eV,electrons]": [[8.5, 15.3, 2, "moved to the ionisation energy"], [9.6, 19.9, 4], [11.6, 17.4, 2], [11.8, 19.3, 2], [13.3, 24.0, 2], [14.2, 23.0, 2], [16.1, 25.1, 6], [16.3, 24.0, 2], [20.0, 15.8, 2], [23.2, 22.5, 2], [24.5, 22.5, 2], [28.1, 23.8, 2], [28.7, 19.4, 2], [306.3, 435.9, 4]], "BEB_cross_section_Å²": {"10 eV": 0.682, "12 eV": 2.11, "15 eV": 4.7, "20 eV": 8.91, "30 eV": 14.3, "50 eV": 18.0, "70 eV": 18.2, "100 eV": 17.0, "200 eV": 12.7, "500 eV": 7.14, "1000 eV": 4.25}, "its_peak": {"eV": 62, "Å²": 18.3}, "BEB_rate_coefficient_for_Maxwellian_electrons_m³_per_s": {"kT = 2 eV": {"value": 1e-15, "with_the_methods'_highest_and_lowest_ionisation_energies": [1e-15, 1.2e-15]}, "kT = 3 eV": {"value": 6.7e-15, "with_the_methods'_highest_and_lowest_ionisation_energies": [6.6e-15, 7.1e-15]}, "kT = 5 eV": {"value": 3.5e-14, "with_the_methods'_highest_and_lowest_ionisation_energies": [3.5e-14, 3.6e-14]}, "kT = 10 eV": {"value": 1.5e-13, "with_the_methods'_highest_and_lowest_ionisation_energies": [1.5e-13, 1.6e-13]}}, "on_G₀W₀'s_levels": {"G₀W₀_levels_[binding_eV,kinetic_eV,electrons,make-up]": [[8.2, 16.4, 2, "73% Te 5p"], [9.2, 20.2, 4, "81% S 3p"], [11.0, 18.0, 2, "47% S 3p, 33% Te 5p"], [11.2, 20.0, 2, "56% S 3p, 21% Te 5p"], [12.5, 24.5, 2, "47% S 3p, 30% C 2p"], [13.3, 23.2, 2, "42% S 3p, 32% C 2p"], [15.0, 24.8, 8, "55% C 2p, 31% H 1s"], [17.9, 17.3, 2, "35% Te 5s, 27% S 3s"], [20.3, 24.0, 2, "38% S 3s, 20% H 1s"], [21.6, 23.8, 2, "30% Te 5s, 26% C 2s"], [24.1, 23.3, 2, "36% S 3s, 33% C 2s"], [24.4, 17.6, 2, "40% S 3s, 23% C 2s"], [280.2, 435.5, 4, "99% C 1s", "DFT's"]], "BEB_cross_section_Å²": {"10 eV": 0.921, "12 eV": 2.6, "15 eV": 5.51, "20 eV": 10.3, "30 eV": 16.4, "50 eV": 20.1, "70 eV": 20.2, "100 eV": 18.8, "200 eV": 13.9, "500 eV": 7.76, "1000 eV": 4.6}, "its_peak": {"eV": 60, "Å²": 20.4}, "BEB_rate_coefficient_for_Maxwellian_electrons_m³_per_s": {"kT = 2 eV": 1.3e-15, "kT = 3 eV": 7.9e-15, "kT = 5 eV": 4.1e-14, "kT = 10 eV": 1.8e-13}, "agreement": "Its first level, at 8.20 eV, is 1% below ωB97M-V's vertical ionisation energy without its spin–orbit shift. Its peak is 11% above that on Hartree–Fock's levels, and its rate at kT = 3 eV is 19% above theirs."}, "in_ωB97M-V": {"dipole_moment_D": 0.5, "mean_polarisability_Å³": 16.7}, "atoms_in_ωB97X-D3(BJ)_Å": "Te 0.000 0.000 0.000; C 3.088 -0.973 0.123; S 1.621 -1.255 1.146; H 3.914 -1.503 0.601; H 2.940 -1.363 -0.883; H 3.318 0.091 0.085; C 0.096 2.224 2.355; S 0.666 2.159 0.638; H -0.985 2.102 2.410; H 0.593 1.453 2.943; H 0.372 3.206 2.744", "run_times": ["ωB97X-D3(BJ) relaxations of a neutral species, with its vibrations, and its single points in four functionals and with spin–orbit coupling, and its ions at that structure, its Hartree–Fock orbitals and its dipole in small fields, in PySCF (11 atoms): 677 s on 8 vCPUs (AMD EPYC).", "ωB97X-D3(BJ) single points of a neutral and its cation, with the neutral's Hartree–Fock orbitals and G0W0 levels, in PySCF (11 atoms): 92 s on 4 vCPUs (AMD EPYC)."]}